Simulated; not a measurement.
{"material": "amorphous Hf₅₃Lu₃₀Y₁₇ oxide", "family": "amorphous high-κ oxides", "design": {"base": "Hf", "second": "Lu", "second_percent": 30, "third": "Y", "third_percent": 17, "fourth": null, "fourth_percent": 0, "nitrogen": 0}, "nominal_atomic_percent": {"Hf": 19.17, "Lu": 10.85, "O": 63.83, "Y": 6.15}, "method": "One cell of this glass, which learned potentials quenched from the melt and DFT then relaxed. One cell's values scatter about the glass's. Springs kept the hot anions from pairing. So fast a quench leaves more disorder than a real glass has, and the composition may really crystallise or unmix. VASP then calculated the cells in r²SCAN+rVV10 at one k-point, without spin. A cell counts as relaxed if no force is over 0.15 eV/Å. A learned potential proposes how the ions follow a strain or a field, and directions in which it slides are pinned. That can leave one cell's modulus a fifth too high. The moduli are Voigt's averages, an upper bound. Neighbours are counted within 1.32 times the cation's usual distance to its three nearest anions, and their means are over the cations. The mean bond length averages each kind of bond's median. The formation energy is from the elements' crystals and molecules, whose runs had their own cutoff and k-meshes, with no correction. The electrons' responses are plain r²SCAN's. The spectrum is of independent electrons on a finer mesh, with the empty bands raised by HSE06's shift. Tauc's line is fitted where α is 30,000 to 200,000 per cm, and no gap is given where it ends well below the cells' lowest transitions. The index is at 633 nm, from ε∞ in a finite field, with that spectrum's dispersion.", "check_against_measurements": {"summary": "Against measurements on dense films and bulk glasses of oxides and oxynitrides, this method's mean error, and its root-mean-square error in a change, were: density 1% low and 5% (45 cases); Young's modulus 18% low and 21% (29 cases); index 1% high and 3% (34 cases); dielectric constant κ 3% low and 37% (76 cases); Tauc gap 13% low and 23% (31 cases, and 1 with no value). Over amorphous materials of all sorts, they were 1% high and 2% for 50 bond lengths, and 1% high and 13% for 53 coordination numbers. No formation energy or thermal conductivity was compared.", "properties": {"density": {"bar": "met", "least_change_taken_as_resolved": "12%"}, "Young's modulus": {"bar": "missed, with an error in a change of 21% (23% among films), against a bar of 11% and 64% for predicting no change", "least_change_taken_as_resolved": "26%"}, "refractive index": {"bar": "missed, with an error in a change of 4.1% among films, against a bar of 3.5% and 19% for predicting no change", "least_change_taken_as_resolved": "7%"}, "dielectric constant κ": {"bar": "missed, with an error in a change of 37% (45% among films), against a bar of 15% and 90% for predicting no change", "least_change_taken_as_resolved": "57%"}, "Tauc gap": {"bar": "missed, with an error in a change of 23%, against a bar of 9% and 39% for predicting no change", "least_change_taken_as_resolved": "26%"}, "mean bond length": {"bar": "missed, with an error in a change of 2.7% among films, against a bar of 2% and 22% for predicting no change", "least_change_taken_as_resolved": "4%"}, "mean coordination number": {"bar": "missed, with an error in a change of 13% (15% among films), against a bar of 10% and 69% for predicting no change", "least_change_taken_as_resolved": "17%"}}}, "atoms_in_the_cell": {"Hf": 19, "Lu": 10, "O": 62, "Y": 6}, "density_g_per_cm3": 9.391, "youngs_modulus_gpa": 160.485, "mean_coordination": 6.8, "mean_bond_length_angstrom": 2.201, "formation_energy_ev_per_atom": -3.812, "static_dielectric_constant": 23.236, "refractive_index": 2.108, "tauc_gap_ev": 5.294, "bulk_modulus_gpa": 161.72, "shear_modulus_gpa": 60.125, "electronic_dielectric_constant": 4.32, "hse06_gap_between_levels_at_gamma_ev": 5.417, "failures": [], "structure_from_the_learned_potential": {"cubic_cell_side_angstrom": 10.606, "positions_angstrom": {"Hf": [[8.38, 2.214, 6.522], [1.238, 0.708, 0.374], [2.884, 3.327, 9.147], [6.343, 4.038, 9.225], [4.424, 5.699, 0.824], [8.961, 7.405, 8.715], [10.209, 5.956, 3.502], [3.049, 0.799, 3.575], [7.599, 5.665, 6.231], [3.37, 6.216, 7.864], [4.402, 1.763, 6.734], [6.136, 7.931, 9.724], [6.596, 7.28, 3.128], [1.501, 3.981, 5.54], [8.73, 5.431, 0.613], [7.44, 4.106, 3.399], [4.063, 8.968, 1.667], [8.71, 2.094, 0.246], [9.734, 10.307, 8.621]], "Lu": [[6.457, 0.438, 8.836], [1.603, 3.898, 1.392], [10.172, 4.341, 8.296], [4.504, 3.672, 3.648], [3.367, 9.748, 8.825], [3.266, 6.509, 3.999], [0.699, 7.489, 6.444], [5.132, 8.844, 5.865], [10.331, 1.921, 3.358], [0.661, 9.232, 3.512]], "O": [[3.011, 7.236, 1.529], [6.349, 4.499, 5.108], [3.234, 4.956, 2.386], [5.351, 9.052, 8.036], [0.922, 3.225, 9.413], [7.737, 0.718, 1.326], [7.48, 8.993, 2.815], [5.707, 5.36, 2.703], [4.599, 3.778, 10.56], [1.249, 0.492, 2.411], [9.886, 0.345, 0.01], [3.321, 4.561, 5.115], [10.585, 8.104, 1.861], [3.248, 2.393, 2.429], [8.879, 5.014, 4.744], [2.579, 2.64, 7.095], [6.612, 2.24, 10.104], [8.591, 1.428, 8.731], [4.778, 0.167, 2.455], [8.24, 2.322, 4.454], [3.566, 10.548, 6.572], [9.503, 6.159, 7.113], [7.005, 7.396, 5.226], [1.621, 5.23, 7.308], [9.52, 10.534, 3.684], [4.559, 4.358, 8.067], [1.17, 0.203, 8.723], [2.689, 2.018, 0.092], [9.603, 8.688, 7.28], [1.287, 6.19, 4.734], [8.58, 3.944, 9.836], [7.819, 9.381, 9.191], [10.288, 8.634, 9.766], [5.577, 7.578, 1.194], [0.084, 5.495, 1.515], [4.48, 1.748, 4.742], [8.521, 3.605, 1.749], [9.921, 7.696, 4.535], [4.463, 6.83, 9.535], [0.045, 2.346, 1.24], [10.353, 3.053, 6.51], [6.14, 2.663, 2.651], [6.538, 5.38, 0.021], [4.322, 1.31, 8.807], [2.81, 9.362, 3.343], [1.576, 1.848, 4.69], [10.087, 6.032, 9.703], [8.034, 7.376, 0.067], [2.515, 9.657, 0.325], [2.167, 7.793, 8.38], [7.783, 3.991, 7.465], [6.414, 1.72, 7.085], [1.126, 9.411, 5.638], [7.067, 6.722, 8.133], [2.537, 5.174, 10.258], [5.15, 9.75, 10.457], [6.659, 10.214, 5.314], [9.502, 0.494, 6.588], [3.798, 7.094, 6.159], [0.563, 3.996, 3.656], [8.243, 6.054, 2.575], [4.833, 8.006, 3.704]], "Y": [[8.842, 9.248, 1.081], [8.62, 9.279, 5.308], [4.868, 1.757, 0.838], [1.19, 7.275, 0.129], [1.2, 0.768, 6.547], [6.864, 0.636, 3.369]]}}, "structure_relaxed_by_dft": {"cubic_cell_side_angstrom": 10.564, "positions_angstrom": {"Hf": [[8.352, 2.184, 6.499], [1.222, 0.712, 0.357], [2.858, 3.284, 9.131], [6.348, 4.044, 9.179], [4.431, 5.671, 0.829], [8.922, 7.369, 8.681], [10.176, 5.956, 3.463], [3.042, 0.805, 3.577], [7.581, 5.634, 6.205], [3.368, 6.162, 7.815], [4.394, 1.956, 6.73], [6.108, 7.902, 9.676], [6.581, 7.254, 3.138], [1.481, 3.985, 5.517], [8.686, 5.409, 0.612], [7.436, 4.077, 3.391], [4.062, 8.944, 1.654], [8.665, 2.079, 0.236], [9.691, 10.26, 8.574]], "Lu": [[6.398, 0.433, 8.786], [1.594, 3.871, 1.398], [10.128, 4.313, 8.26], [4.501, 3.673, 3.646], [3.315, 9.735, 8.778], [3.258, 6.514, 3.96], [0.726, 7.446, 6.439], [4.95, 8.961, 5.809], [10.283, 1.924, 3.353], [0.667, 9.197, 3.508]], "O": [[3.014, 7.208, 1.53], [6.326, 4.435, 5.099], [3.216, 4.938, 2.384], [5.297, 9.011, 7.98], [0.893, 3.152, 9.413], [7.653, 0.694, 1.273], [7.454, 8.964, 2.817], [5.669, 5.366, 2.718], [4.592, 3.785, 10.481], [1.259, 0.477, 2.398], [9.826, 0.338, 10.563], [3.333, 4.537, 5.151], [10.533, 7.985, 1.908], [3.236, 2.393, 2.433], [8.857, 4.992, 4.719], [2.496, 2.676, 7.083], [6.592, 2.243, 10.044], [8.562, 1.43, 8.667], [4.756, 0.173, 2.451], [8.219, 2.306, 4.425], [3.534, 0.052, 6.553], [9.469, 6.132, 7.073], [7.008, 7.334, 5.19], [1.595, 5.228, 7.299], [9.456, 10.478, 3.628], [4.549, 4.238, 7.955], [1.174, 0.195, 8.699], [2.703, 1.995, 0.122], [9.58, 8.646, 7.254], [1.286, 6.14, 4.723], [8.54, 3.924, 9.793], [7.775, 9.322, 9.105], [10.243, 8.595, 9.746], [5.566, 7.555, 1.17], [0.083, 5.455, 1.486], [4.476, 1.741, 4.75], [8.502, 3.567, 1.742], [9.9, 7.666, 4.538], [4.495, 6.715, 9.469], [0.037, 2.31, 1.233], [10.313, 3.035, 6.464], [6.123, 2.653, 2.627], [6.546, 5.326, 0.089], [4.268, 1.358, 8.752], [2.823, 9.31, 3.375], [1.572, 1.863, 4.668], [10.05, 6.004, 9.662], [7.997, 7.356, 0.062], [2.492, 9.612, 0.336], [2.181, 7.744, 8.374], [7.781, 3.957, 7.438], [6.386, 1.732, 7.046], [1.151, 9.384, 5.625], [7.033, 6.617, 8.128], [2.519, 5.142, 10.206], [5.112, 9.728, 10.4], [6.623, 10.172, 5.296], [9.477, 0.474, 6.542], [3.732, 7.112, 6.128], [0.565, 3.995, 3.616], [8.207, 6.018, 2.564], [4.828, 8.008, 3.681]], "Y": [[8.821, 9.208, 1.102], [8.565, 9.215, 5.287], [4.879, 1.767, 0.85], [1.199, 7.22, 0.125], [1.214, 0.794, 6.531], [6.854, 0.63, 3.354]]}}, "run_times": ["melt and quench on the learned potential PET-MAD-S 1.6 (with VASP's single points, to correct its pressure), 6 runs (97 to 102 atoms): 6,865 to 13,075 s each on 4 vCPUs (AMD EPYC).", "r²SCAN+rVV10 relaxation in VASP, 6 runs (97 to 102 atoms): 1,519 to 4,811 s each on 16 vCPUs (AMD EPYC, Intel Xeon).", "r²SCAN response to a field in VASP, 4 runs (97 to 102 atoms): 1,774 to 4,717 s each on 16 vCPUs (AMD EPYC, Intel Xeon).", "r²SCAN+rVV10 force constants in VASP, 4 runs (97 to 102 atoms): 1,104 to 1,655 s each on 16 vCPUs (AMD EPYC, Intel Xeon).", "r²SCAN+rVV10 elastic constants in VASP, 6 runs (97 to 102 atoms): 1,564 to 3,390 s each on 16 vCPUs (AMD EPYC, Intel Xeon).", "HSE06 levels in VASP, 4 runs (97 to 102 atoms): 650 to 951 s each on 16 vCPUs (AMD EPYC).", "r²SCAN optical spectrum in VASP, 4 runs (97 to 102 atoms): 1,102 to 2,436 s each on 16 vCPUs (AMD EPYC, Intel Xeon)."]}